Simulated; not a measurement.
{"formula": "MgZr6Zn23", "space_group": "Fm-3m", "property": "orbital make-up of the electronic states", "method": {"name": "r²SCAN, with Löwdin's projections of the states", "program": "our DFT code", "known_error": "In our tests on 61 crystals, our DFT code and VASP agreed within 0.05 eV on a centre and 1 point on a share nine times in ten, but another choice of orbitals often changes a share by 10 to 60% of itself, and typically moves a centre by 0.1 eV, or by 0.3 for an early metal's d and 0.7 for a metal's p."}, "notes": ["Our DFT code projects the states on free atoms' orbitals, made orthogonal by Löwdin's method, and our own script averages over energy, so counts and shares are approximate.", "A shell's centre is the mean energy of the middle 80% of its filled states, over all its element's atoms, and its marks are the means around their 10% and 90% points. Its count includes its share of the bonds, so a formally empty shell has one too.", "In our tests against measurement (in arXiv:1505.05245 and arXiv:2007.11150), r²SCAN put the d states of Zn and Cd 1.6 to 3.2 eV too high.", "Energies are from the Fermi level, and states are counted down to −17 eV. A shell may have gaps between its marks, so its centre is a mean and needn't be a level. Weight in a distant band can pull a mark far out, and the centre too.", "Densities of states are of both spins, and are converged to about 5%, except beside narrow peaks and in dips. Those at the Fermi level are averaged over about 0.1 eV, so beside a steep edge they take in its tail.", "The rest of the states lies in shells that aren't named, such as most elements' outer s, or in no orbital, as between the atoms. Most metals' empty p shells aren't projected on, so their neighbours' counts and shares take in part of that weight."], "structure": {"cell": {"a": 12.373}, "sites": [["Mg", "4a", 0, 0, 0], ["Zr", "24e", 0.2765, 0, 0], ["Zn", "4b", 0.5, 0.5, 0.5], ["Zn", "24d", 0, 0.25, 0.25], ["Zn", "32f", 0.1318, 0.1318, 0.1318], ["Zn", "32f", 0.345, 0.345, 0.345]], "relaxed_in": "r²SCAN", "starting_structure": "a guess, made by putting other elements into another crystal's structure, and relaxing or resizing it with learned potentials"}, "values": {"filled_shells": {"Zr 4d": {"electrons_per_atom": 3.9, "centre_eV": -1.85, "lower_mark_eV": -5.7, "upper_mark_eV": -0.3}, "Zn 3d": {"electrons_per_atom": 10.0, "centre_eV": -7.56, "lower_mark_eV": -8.2, "upper_mark_eV": -7.0}}, "states_at_the_fermi_level_per_eV_per_atom": 0.25, "mean_states_per_eV_per_atom_in_ranges_from_the_fermi_level": {"−1.5 to 0 eV": 0.48, "−0.3 to 0 eV": 0.4, "0 to 0.3 eV": 0.26, "0 to 1.5 eV": 0.35}, "shares_at_the_fermi_level_percent": {"Zr 4d": 60, "Zn 3d": 2, "the rest": 38}, "states_at_the_fermi_level_per_eV_per_atom_of_its_element": {"Zr 4d": 0.76, "Zn 3d": 0.008}}, "ground_state": {"method": "r²SCAN", "program": "our DFT code", "energy_above_hull_meV_per_atom": 0, "magnetic_order": "none"}, "notes_on_the_results": {"notes": ["Within 1.5 eV of the Fermi level the density of states, per eV and atom and averaged over about 0.1 eV, is highest (0.60) at +1.35 eV. Within 1.5 eV of the Fermi level it is lowest (0.22) at +0.05 eV."]}, "run_times": {"this_property": ["Our DFT code, r²SCAN single point with density of states (30 atoms, 5×5×5 k-mesh, 9×9×9 k-mesh for the density of states): 18 s on 16 vCPUs (AMD EPYC)."]}}